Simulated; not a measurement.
{"series": "Responses to fields and strains: AlN with 9 X on cation sites and 3 cation vacancies, in a cell of 48 formula units, stress-free", "what_changes": "the element X", "about": "These values are gathered from the members' own records, and the series may have further members that aren't given here. A pair of members is compared in the methods that have both. The methods disagree on it if two put it in opposite orders, each by more than any stated margin, and it's otherwise too close to tell if one is within that margin. Signs are counted likewise. A percentage is null where the mean size is within the margin. Agreement between methods doesn't show that they're right.", "quantities": [{"quantity": "the wurtzite phase's static permittivity along c", "methods_and_checks": ["DFT, for one domain at 0 K, from structures that the learned potential PET-MAD proposed. Each functional has its own relaxations. Against measurements, the static permittivity of stress-free cells in r²SCAN+rVV10 had errors of −35 to +15% (9 values) in AlN and its alloys."], "members": [{"member": "Hf", "r²SCAN+rVV10": 15.66, "r²SCAN": 15.74, "PBEsol": 16.61, "LDA": 16.2, "HSE06": 15.37}, {"member": "Zr", "r²SCAN+rVV10": 15.9, "r²SCAN": 16.2, "PBEsol": 17.2, "LDA": 16.54, "HSE06": 16.16}, {"member": "Si", "r²SCAN+rVV10": 9.74, "r²SCAN": 9.76, "PBEsol": 10.49, "LDA": 10.26, "HSE06": 9.76}, {"member": "Ge", "r²SCAN+rVV10": 10.08, "r²SCAN": 10.11, "PBEsol": 10.95, "LDA": 10.69, "HSE06": 10.13}], "agreement": {"margin": 0.05, "all methods": {"on_each_member's_sign": {"agree": 4, "disagree": 0}, "on_each_pair's_order": {"agree": 6, "disagree": 0}}, "r²SCAN against r²SCAN+rVV10": {"on_each_member's_sign": {"agree": 4, "disagree": 0}, "on_each_pair's_order": {"agree": 6, "disagree": 0}, "mean_difference": 0.107, "mean_absolute_difference_as_percent_of_the_mean_size": 0.8, "mean_absolute_difference_in_changes_between_members_as_percent_of_their_mean_size": 3.7}, "PBEsol against r²SCAN+rVV10": {"on_each_member's_sign": {"agree": 4, "disagree": 0}, "on_each_pair's_order": {"agree": 6, "disagree": 0}, "mean_difference": 0.967, "mean_absolute_difference_as_percent_of_the_mean_size": 7.5, "mean_absolute_difference_in_changes_between_members_as_percent_of_their_mean_size": 7.2}, "LDA against r²SCAN+rVV10": {"on_each_member's_sign": {"agree": 4, "disagree": 0}, "on_each_pair's_order": {"agree": 6, "disagree": 0}, "mean_difference": 0.577, "mean_absolute_difference_as_percent_of_the_mean_size": 4.5, "mean_absolute_difference_in_changes_between_members_as_percent_of_their_mean_size": 1.8}, "HSE06 against r²SCAN+rVV10": {"on_each_member's_sign": {"agree": 4, "disagree": 0}, "on_each_pair's_order": {"agree": 6, "disagree": 0}, "mean_difference": 0.01, "mean_absolute_difference_as_percent_of_the_mean_size": 1.2, "mean_absolute_difference_in_changes_between_members_as_percent_of_their_mean_size": 7.0}}}, {"quantity": "the wurtzite phase's e33, in C/m²", "methods_and_checks": ["DFT, for one domain at 0 K, from structures that the learned potential PET-MAD proposed. Each functional has its own relaxations. Against measurements, the constants e of stress-free cells in r²SCAN+rVV10 had errors of −13 to +24% (14 values) in AlN and its alloys."], "members": [{"member": "Hf", "r²SCAN+rVV10": 2.9, "r²SCAN": 2.91, "PBEsol": 2.98, "LDA": 3.01, "HSE06": 2.89}, {"member": "Zr", "r²SCAN+rVV10": 1.92, "r²SCAN": 1.84, "PBEsol": 2.11, "LDA": 2.2, "HSE06": 1.98}, {"member": "Si", "r²SCAN+rVV10": 1.51, "r²SCAN": 1.46, "PBEsol": 1.6, "LDA": 1.66, "HSE06": 1.53}, {"member": "Ge", "r²SCAN+rVV10": 1.47, "r²SCAN": 1.41, "PBEsol": 1.55, "LDA": 1.62, "HSE06": 1.49}], "agreement": {"margin": 0.015, "all methods": {"on_each_member's_sign": {"agree": 4, "disagree": 0}, "on_each_pair's_order": {"agree": 6, "disagree": 0}}, "r²SCAN against r²SCAN+rVV10": {"on_each_member's_sign": {"agree": 4, "disagree": 0}, "on_each_pair's_order": {"agree": 6, "disagree": 0}, "mean_difference": -0.045, "mean_absolute_difference_as_percent_of_the_mean_size": 2.6, "mean_absolute_difference_in_changes_between_members_as_percent_of_their_mean_size": 6.0}, "PBEsol against r²SCAN+rVV10": {"on_each_member's_sign": {"agree": 4, "disagree": 0}, "on_each_pair's_order": {"agree": 6, "disagree": 0}, "mean_difference": 0.11, "mean_absolute_difference_as_percent_of_the_mean_size": 5.6, "mean_absolute_difference_in_changes_between_members_as_percent_of_their_mean_size": 7.2}, "LDA against r²SCAN+rVV10": {"on_each_member's_sign": {"agree": 4, "disagree": 0}, "on_each_pair's_order": {"agree": 6, "disagree": 0}, "mean_difference": 0.173, "mean_absolute_difference_as_percent_of_the_mean_size": 8.8, "mean_absolute_difference_in_changes_between_members_as_percent_of_their_mean_size": 10.9}, "HSE06 against r²SCAN+rVV10": {"on_each_member's_sign": {"agree": 4, "disagree": 0}, "on_each_pair's_order": {"agree": 6, "disagree": 0}, "mean_difference": 0.0225, "mean_absolute_difference_as_percent_of_the_mean_size": 1.4, "mean_absolute_difference_in_changes_between_members_as_percent_of_their_mean_size": 4.5}}}, {"quantity": "the wurtzite phase's d33 with its plane clamped, in pm/V", "methods_and_checks": ["DFT, for one domain at 0 K, from structures that the learned potential PET-MAD proposed. Each functional has its own relaxations. Against measurements, the constants d of stress-free cells in r²SCAN+rVV10 had errors of −22 to +28% (9 values) in AlN and its alloys."], "members": [{"member": "Hf", "r²SCAN+rVV10": 12.62, "r²SCAN": 12.88, "PBEsol": 14.61, "LDA": 13.94, "HSE06": 12.95}, {"member": "Zr", "r²SCAN+rVV10": 7.43, "r²SCAN": 7.17, "PBEsol": 9.19, "LDA": 9.11, "HSE06": 7.91}, {"member": "Si", "r²SCAN+rVV10": 4.3, "r²SCAN": 4.15, "PBEsol": 4.99, "LDA": 4.97, "HSE06": 4.38}, {"member": "Ge", "r²SCAN+rVV10": 4.31, "r²SCAN": 4.15, "PBEsol": 4.99, "LDA": 4.99, "HSE06": 4.42}], "agreement": {"margin": 0.05, "all methods": {"on_each_member's_sign": {"agree": 4, "disagree": 0}, "on_each_pair's_order": {"agree": 5, "disagree": 0, "too_close_to_tell": 1}}, "r²SCAN against r²SCAN+rVV10": {"on_each_member's_sign": {"agree": 4, "disagree": 0}, "on_each_pair's_order": {"agree": 5, "disagree": 0, "too_close_to_tell": 1}, "mean_difference": -0.0775, "mean_absolute_difference_as_percent_of_the_mean_size": 2.9, "mean_absolute_difference_in_changes_between_members_as_percent_of_their_mean_size": 5.6}, "PBEsol against r²SCAN+rVV10": {"on_each_member's_sign": {"agree": 4, "disagree": 0}, "on_each_pair's_order": {"agree": 5, "disagree": 0, "too_close_to_tell": 1}, "mean_difference": 1.28, "mean_absolute_difference_as_percent_of_the_mean_size": 17.9, "mean_absolute_difference_in_changes_between_members_as_percent_of_their_mean_size": 17.8}, "LDA against r²SCAN+rVV10": {"on_each_member's_sign": {"agree": 4, "disagree": 0}, "on_each_pair's_order": {"agree": 5, "disagree": 0, "too_close_to_tell": 1}, "mean_difference": 1.09, "mean_absolute_difference_as_percent_of_the_mean_size": 15.2, "mean_absolute_difference_in_changes_between_members_as_percent_of_their_mean_size": 13.1}, "HSE06 against r²SCAN+rVV10": {"on_each_member's_sign": {"agree": 4, "disagree": 0}, "on_each_pair's_order": {"agree": 5, "disagree": 0, "too_close_to_tell": 1}, "mean_difference": 0.25, "mean_absolute_difference_as_percent_of_the_mean_size": 3.5, "mean_absolute_difference_in_changes_between_members_as_percent_of_their_mean_size": 5.1}}}, {"quantity": "the wurtzite phase's thickness coupling kt², in %", "methods_and_checks": ["DFT, for one domain at 0 K, from structures that the learned potential PET-MAD proposed. Each functional has its own relaxations. Against measurements, the coupling of stress-free cells in r²SCAN+rVV10 had errors of −4 to +94% (7 values) in AlN and its alloys."], "members": [{"member": "Hf", "r²SCAN+rVV10": 20.9, "r²SCAN": 21.2, "PBEsol": 22.9, "LDA": 22.6, "HSE06": 21.5}, {"member": "Zr", "r²SCAN+rVV10": 9.2, "r²SCAN": 8.4, "PBEsol": 11.3, "LDA": 12.0, "HSE06": 9.9}, {"member": "Si", "r²SCAN+rVV10": 7.0, "r²SCAN": 6.5, "PBEsol": 7.9, "LDA": 8.3, "HSE06": 7.2}, {"member": "Ge", "r²SCAN+rVV10": 6.6, "r²SCAN": 6.1, "PBEsol": 7.4, "LDA": 7.8, "HSE06": 6.8}], "agreement": {"margin": 0.15, "all methods": {"on_each_member's_sign": {"agree": 4, "disagree": 0}, "on_each_pair's_order": {"agree": 6, "disagree": 0}}, "r²SCAN against r²SCAN+rVV10": {"on_each_member's_sign": {"agree": 4, "disagree": 0}, "on_each_pair's_order": {"agree": 6, "disagree": 0}, "mean_difference": -0.375, "mean_absolute_difference_as_percent_of_the_mean_size": 4.8, "mean_absolute_difference_in_changes_between_members_as_percent_of_their_mean_size": 7.3}, "PBEsol against r²SCAN+rVV10": {"on_each_member's_sign": {"agree": 4, "disagree": 0}, "on_each_pair's_order": {"agree": 6, "disagree": 0}, "mean_difference": 1.45, "mean_absolute_difference_as_percent_of_the_mean_size": 13.3, "mean_absolute_difference_in_changes_between_members_as_percent_of_their_mean_size": 11.1}, "LDA against r²SCAN+rVV10": {"on_each_member's_sign": {"agree": 4, "disagree": 0}, "on_each_pair's_order": {"agree": 6, "disagree": 0}, "mean_difference": 1.75, "mean_absolute_difference_as_percent_of_the_mean_size": 16.0, "mean_absolute_difference_in_changes_between_members_as_percent_of_their_mean_size": 11.5}, "HSE06 against r²SCAN+rVV10": {"on_each_member's_sign": {"agree": 4, "disagree": 0}, "on_each_pair's_order": {"agree": 6, "disagree": 0}, "mean_difference": 0.425, "mean_absolute_difference_as_percent_of_the_mean_size": 3.9, "mean_absolute_difference_in_changes_between_members_as_percent_of_their_mean_size": 4.2}}}, {"quantity": "the wurtzite phase's C33, in GPa", "methods_and_checks": ["DFT, for one domain at 0 K, from structures that the learned potential PET-MAD proposed. Each functional has its own relaxations. Against measurements, the stiffness of stress-free cells in r²SCAN+rVV10 had errors of −16 to +14% (19 values) in AlN and its alloys."], "members": [{"member": "Hf", "r²SCAN+rVV10": 230.0, "r²SCAN": 226.0, "PBEsol": 204.0, "LDA": 216.0, "HSE06": 223.0}, {"member": "Zr", "r²SCAN+rVV10": 258.0, "r²SCAN": 257.0, "PBEsol": 230.0, "LDA": 241.0, "HSE06": 251.0}, {"member": "Si", "r²SCAN+rVV10": 352.0, "r²SCAN": 352.0, "PBEsol": 321.0, "LDA": 334.0, "HSE06": 348.0}, {"member": "Ge", "r²SCAN+rVV10": 340.0, "r²SCAN": 340.0, "PBEsol": 310.0, "LDA": 324.0, "HSE06": 337.0}], "agreement": {"margin": 1.5, "all methods": {"on_each_member's_sign": {"agree": 4, "disagree": 0}, "on_each_pair's_order": {"agree": 6, "disagree": 0}}, "r²SCAN against r²SCAN+rVV10": {"on_each_member's_sign": {"agree": 4, "disagree": 0}, "on_each_pair's_order": {"agree": 6, "disagree": 0}, "mean_difference": -1.25, "mean_absolute_difference_as_percent_of_the_mean_size": 0.4, "mean_absolute_difference_in_changes_between_members_as_percent_of_their_mean_size": 2.9}, "PBEsol against r²SCAN+rVV10": {"on_each_member's_sign": {"agree": 4, "disagree": 0}, "on_each_pair's_order": {"agree": 6, "disagree": 0}, "mean_difference": -28.8, "mean_absolute_difference_as_percent_of_the_mean_size": 9.7, "mean_absolute_difference_in_changes_between_members_as_percent_of_their_mean_size": 3.8}, "LDA against r²SCAN+rVV10": {"on_each_member's_sign": {"agree": 4, "disagree": 0}, "on_each_pair's_order": {"agree": 6, "disagree": 0}, "mean_difference": -16.2, "mean_absolute_difference_as_percent_of_the_mean_size": 5.5, "mean_absolute_difference_in_changes_between_members_as_percent_of_their_mean_size": 2.9}, "HSE06 against r²SCAN+rVV10": {"on_each_member's_sign": {"agree": 4, "disagree": 0}, "on_each_pair's_order": {"agree": 6, "disagree": 0}, "mean_difference": -5.25, "mean_absolute_difference_as_percent_of_the_mean_size": 1.8, "mean_absolute_difference_in_changes_between_members_as_percent_of_their_mean_size": 3.3}}}]}